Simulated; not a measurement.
{"property": "adsorption energy", "adsorbate": "Hf(NMe2)4", "adsorbate_name": "tetrakis(dimethylamido)hafnium", "adsorbate_formula": "C8H24HfN4", "surface": "bare Nb(110)", "series": ["Adsorption of Hf(NMe2)4 on the close-packed faces of bare metals, changing the metal"], "definition": "The energy of the slab with one adsorbate, less those of the relaxed clean slab and the free adsorbate, so that a negative one means binding. It has no zero-point, thermal or spin–orbit term.", "method": "Plane-wave PAW DFT, with a dipole correction and Gaussian smearing of 0.2 eV, extrapolated to none. r²SCAN+rVV10 relaxed the slabs at a cutoff of 570 eV with a Γ-centred 3×3 mesh. rev-vdW-DF2 and vdW-DF2 each relaxed the lowest structure and its references again, with no search of its own (so a looser form may be lower in it) and with the slab scaled to its own lattice, at 510 eV (570 for vdW-DF2). The free adsorbate is in a box, at Γ with 0.01 eV of smearing, relaxed from a conformer that the learned potential OrbMol chose. The DFT code's cutoffs are the middle of a smooth edge, and its single points have its search for lower electronic states. The slab's runs have no spin.", "slab": "The slab was cut from the bulk crystal, with 4 atomic layers. The lowest 2 are held at the bulk's places. Its cell has 64 Nb, and one adsorbate on one side, which is 0.81 per nm².", "search": "The learned potential PET-MAD with D3 and another learned potential proposed poses from 240 starts and 48 further moves. DFT took a few steps in 10 trials, and went on to relax 4. The search was for the whole molecule, and didn't look for its reactions, whose products may lie much lower. Starts were put in contact, so a barrier may lie between the gas and a structure here.", "known_errors": "Against 16 measured energies of NH₃ and small organic molecules on Cu, Ag, Au and Pt, r²SCAN+rVV10 failed our check. It missed them by 0.22 eV on average (31% of their mean), always binding too strongly, and changes between like cases by 0.22 eV (42%). The other methods' errors in the energies were 11% in rev-vdW-DF2, 34% in vdW-DF2 and 55% in RPBE (4 cases). None of those adsorbates had Hf. Against the RPA on its own structures, on Cu, Ru, Mo and TiN, r²SCAN+rVV10 bound molecules more strongly by 0.42 eV on average (44%, in 38 cases), and atoms and radicals by 0.45 eV (12%, in 17). rev-vdW-DF2 did so by 21% and 13%. In 70 random cases, two searches that were at least as thorough as this one differed by over 0.05 eV in five (by up to 1.2 eV, or about 50%), and in a sixth only one of them found a minimum with the molecule whole. So a lower structure is missed in a few per cent or more. In 25 cases, 1.3 to 2 times the area moved the energy by 0.02 eV on average (1%), and 0.19 at most. On ten metallic faces two more held layers moved CO's and O's energies by 0.06 eV on average (2%), and by 0.13 at most.", "adsorption_energy_eV": {"r²SCAN+rVV10": -3.18, "rev-vdW-DF2": -2.71, "vdW-DF2": -1.56}, "agreement": "The 3 functionals agree on the sign. They span 1.62 eV, or 51% of r²SCAN+rVV10's value.", "log10_of_the_desorption_rate_per_s": {"about": "Only an estimate, which takes the binding energy for the barrier. Its prefactor of 1e16 per second is assumed, and could be off by two or three powers of ten. Each 0.1 eV of error in the energy is about another, and r²SCAN+rVV10 mostly binds too strongly, so the true rate is probably higher, and may lie outside the range. A reaction may come first.", "150 °C": {"r²SCAN+rVV10": -22, "range_over_the_functionals": [-22, -3]}, "300 °C": {"r²SCAN+rVV10": -12, "range_over_the_functionals": [-12, 2]}}, "in_r²SCAN+rVV10": {"geometry": {"about": "A bond here is a distance within 0.4 Å of the sum of two covalent radii, or 0.3 Å with H.", "binding": "3 of its N are each bonded to 1 Nb of the surface.", "bonds_to_the_surface": {"adsorbate N (which had bonds to 2 C and 1 Hf) to surface Nb": {"ang": [2.32, 2.33, 2.36], "bond_index_ICOBI": [0.4, 0.4, 0.34]}}, "height_of_its_lowest_N_over_the_outermost_Nb_ang": 2.38, "its_most_changed_bonds_free_and_adsorbed_ang": {"Hf–N": [[2.034, 2.167], [2.034, 2.166], [2.035, 2.163], [2.034, 2.072]], "C–N": [[1.445, 1.471], [1.445, 1.47], [1.449, 1.473], [1.449, 1.472]], "C–H": [[1.101, 1.116], [1.101, 1.113], [1.096, 1.09], [1.092, 1.097]]}, "largest_move_in_the_slab_but_for_H_ang": {"Nb": 0.27}, "shortest_distance_to_its_periodic_images_ang": 3.55}, "parts_of_the_energy_eV": {"straining_the_slab": 0.53, "straining_the_adsorbate": 1.52, "between_its_periodic_images_without_the_slab": -0.02, "joining_the_two_in_those_shapes": -5.21}, "rVV10's_term_within_the_whole_eV": -1.2, "bader_charges_e": {"net_on_the_adsorbate's_atoms": -0.64, "at_its_closest_bonds_before_and_after": {"adsorbate N (which had bonds to 2 C and 1 Hf)": [-1.27, -1.28], "surface Nb": [-0.11, 0.23]}}, "dipole_of_the_free_adsorbate_debye": 0.01, "work_function_clean_and_covered_eV": [4.67, 3.09], "d_band_centre_of_the_clean_site_from_the_fermi_level_eV": {"Nb": 0.98}, "other_relaxed_structures": [{"binding": "2 of its N are each bonded to 1 Nb of the surface; its Hf is bonded to 1 Nb of the surface.", "closest_bonds": ["adsorbate N (which had bonds to 2 C and 1 Hf) to surface Nb, 2.23 Å", "adsorbate N (which had bonds to 2 C and 1 Hf) to surface Nb, 2.25 Å"], "energy_from_the_same_zero_eV": -3.08}], "structure": {"about": "In Å, from the slab's nearest atom, with z along the outward normal.", "cell_ang": [[11.411, 0.0, 0.0], [-3.804, 10.758, 0.0], [0.0, 0.0, 31.0]], "adsorbate": ["Hf -0.21 -1.82 2.54", "C -2.23 -4.11 2.88", "N -2.15 -2.76 2.31", "C -3.30 -2.02 2.85", "H -2.09 -4.09 3.97", "H -3.20 -4.57 2.66", "H -1.47 -4.77 2.45", "H -4.25 -2.42 2.45", "H -3.27 -0.96 2.59", "H -3.36 -2.12 3.95", "C 2.85 -2.59 2.52", "N 1.52 -3.06 2.15", "C 1.43 -4.46 2.59", "H 3.62 -3.31 2.17", "H 3.07 -1.61 2.06", "H 3.00 -2.49 3.60", "H 0.49 -4.92 2.29", "H 1.54 -4.57 3.68", "H 2.26 -5.06 2.15", "C -0.93 1.23 2.85", "N 0.08 0.31 2.30", "C 1.38 0.75 2.85", "H -1.94 0.91 2.59", "H -0.79 2.24 2.44", "H -0.84 1.31 3.94", "H 2.20 0.17 2.43", "H 1.57 1.80 2.59", "H 1.40 0.65 3.94", "C -1.01 -1.22 5.28", "N 0.03 -1.97 4.60", "C 0.91 -2.56 5.57", "H -1.69 -0.74 4.57", "H -1.62 -1.86 5.93", "H -0.59 -0.42 5.91", "H 1.72 -3.12 5.10", "H 1.38 -1.79 6.22", "H 0.38 -3.25 6.24"], "nearest_atoms_of_the_slab": ["Nb 0.00 0.00 0.00", "Nb -1.87 -2.63 0.01", "Nb 0.96 -2.67 -0.11", "Nb 2.01 -5.48 -0.23", "Nb 3.97 -2.70 -0.20", "Nb -0.97 2.77 -0.28", "Nb -4.80 -2.64 -0.28", "Nb 2.86 0.05 -0.31", "Nb -0.96 -5.35 -0.31", "Nb -2.85 0.04 -0.28", "Nb 1.97 2.69 -0.33", "Nb -3.75 -5.38 -0.32", "Nb 4.84 -5.40 -0.25", "Nb -3.82 2.72 -0.26", "Nb 5.70 0.05 -0.26"]}}, "as_the_other_functionals_relaxed_it": {"rev-vdW-DF2": {"lattice_longer_by_percent": 0.0, "bond_from_its_N_to_Nb_ang": 2.32}, "vdW-DF2": {"lattice_longer_by_percent": 2.6, "bond_from_its_N_to_Nb_ang": 2.41}}, "orbital_levels_from_the_vacuum_eV": {"about": "An empty level within 1.2 eV of the vacuum is left out.", "r²SCAN+rVV10": {"free_adsorbate": {"highest_filled": -4.74}}}, "runs_below": "They are those on the slab with its adsorbate, and any that ran out of memory. The references' had like inputs, and are left out with their warnings. The first steps were stopped after six on purpose, which the DFT code can call a failure.", "run_times": ["run in the DFT code that needed more memory, 10 runs: 73 to 484 s each on 8 vCPUs (AMD EPYC, Intel Xeon).", "relaxations with a learned potential, and not DFT (101 atoms): 57 s on one shared H100.", "search for poses with the learned potential PET-MAD-S 1.6.0 and D3 (101 atoms): 1,369 s on 16 vCPUs (AMD EPYC).", "r²SCAN+rVV10 first steps from several poses in the DFT code, 3 runs (101 atoms): 784 to 1,786 s each on 16 vCPUs (Intel Xeon).", "r²SCAN+rVV10 relaxation, 4 runs (101 atoms): 363 to 5,536 s each on 16 vCPUs (AMD EPYC, Intel Xeon).", "r²SCAN+rVV10 single point, 2 runs (101 atoms): 404 to 1,113 s each on 16 vCPUs (AMD EPYC, Intel Xeon).", "rev-vdW-DF2 relaxation (101 atoms): 1,113 s on 8 vCPUs (AMD EPYC).", "rev-vdW-DF2 single point (101 atoms): 86 s on 16 vCPUs (AMD EPYC).", "vdW-DF2 relaxation (101 atoms): 545 s on 16 vCPUs (AMD EPYC).", "vdW-DF2 single point (101 atoms): 137 s on 16 vCPUs (AMD EPYC)."]}